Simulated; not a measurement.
{"property": "hyperfine couplings of a paramagnetic defect, as ESR and ENDOR would see them", "host": "orthorhombic Si₂N₂O", "formula": "Si2N2O", "defect": "Al on a site of Si next to P on a site of Si", "symbol": "Al_Si–P_Si", "charge": 1, "spin_S": "1/2", "method": "Every coupling is calculated by DFT, and not measured, in the plane-wave PAW program VASP 6.6.1 (a patched build), with the tensors as in Szász, Hornos, Marsman and Gali (Phys. Rev. B 88, 075202). Each is under its method's name: the screened hybrid HSE06; DD-PBE0, an unscreened hybrid with a share of 1/ε∞ = 0.311 of exact exchange (with ε∞ from r²SCAN in our DFT code); the meta-GGA r²SCAN; or the GGA PBEsol. With less exact exchange a trapped carrier tends to spread further. The cell has 160 sites, on r²SCAN's lattice from our DFT code, with the Γ point alone, a cutoff of 400 eV and the PAW files Al_GW, N, O, P_GW and Si_GW. The starting structure and the spin came from an earlier search over sites, shapes and spins, in r²SCAN and HSE06 in our DFT code. HSE06 relaxed it at that spin, aiming at forces under 0.05 eV/Å. Each method was then made self-consistent at that one structure and spin, from HSE06's orbitals. The contact term includes VASP's perturbative term for the core's polarisation at N and O, which VASP finds with a GGA's potential in every method. It leaves out the frozen core's polarisation at Al, P and Si. The calculation is scalar-relativistic, with no spin–orbit coupling, and so has no g shift and no orbital term. It has no vibrations either. Nuclear spins, moments and abundances are from EasySpin's table, after Stone (IAEA INDC(NDS)-0658 and 0650).", "lab_check": "For nuclei other than transition-metal guests' own, the method passed its check against 73 measured couplings of 45 centres: HSE06's median error in a coupling's size was 7%, with 65 within 30%. DD-PBE0's was 7%, r²SCAN's 10% and PBEsol's 19%. HSE06's median error in 16 measured quadrupole couplings' sizes was 8%, and 58 of 71 centres had the point group of their source's model. Signs weren't checked, and many of the measured values were read from abstracts or from others' tables. Another 8 measured centres have no finished calculation.", "known_error": "In tests in HSE06 on a few centres, the largest coupling of the atom with the most spin changed by up to 7% in a cell twice as large (5 centres, in SiC, AlN, Si₃N₄ and HfO₂), by up to 3% with a higher cutoff and finer grids (9 centres), and by under 1% when relaxed further (10). In the first two of those tests, weaker couplings changed by up to 11% and 6%. All of those were at the Γ point. For five more centres in smaller cells of InGaZnO₄, In₂O₃ and ZnO, three of them at a mean-value point, the higher cutoff and finer grids changed none by over 4%. In narrower gaps the spin reaches further, and the errors are larger: for Se⁺ in Si, in PBEsol, 512 sites on a mesh changed the nearest Si's coupling by about 20%, and a weaker one by over a factor of two. Each PAW file was tested on a few small radicals or free ions, against all-electron X2C in PySCF in the same functional, with the coupling's operator by our own code. Each isotope below has VASP's error in a for the worst test with s-like spin, and for the worst with pure p or d spin, whose a comes from polarisation alone, where there was such a test. Those errors are percentages of the all-electron HSE06 value, and a positive one lies on the side away from zero. With p or d spin, much of r²SCAN's and PBEsol's difference from HSE06 in a is this error in the core's treatment, so b and the atoms' spins compare the functionals more fairly. The field gradients weren't tested in that way. Quadrupole couplings of B, Zn, Ga, Ge and In may be somewhat off. Searching 61 defects again, with three times the random moves, found a lower state at 7 of their 183 stable charges (4%).", "definitions": "Couplings are for H = S·A·I, with the state's whole spin S, and include the sign of the isotope's magnetic moment. The isotropic part a is the contact term. The axial part b is half of the dipolar principal value of largest size, so an axial tensor has a + 2b along its axis and a − b across it. At g = 2, 28.0 MHz splits a line by 1 mT. Vzz is the electric field gradient's principal value of largest size, and η is |Vxx − Vyy|/|Vzz|. In the methods other than HSE06, b and Vzz are from the principal values whose axes lie nearest to HSE06's. An atom's spin is the net spin, in electrons, of all the space that is nearer to it than to any other atom, so a vacancy's is shared among its neighbours. The parts by angular momentum are those within its PAW sphere, which misses much of a diffuse orbital and can take in some of a neighbour's. Places are in Å from the defect's middle. They and the axes are in the Cartesian frame of the primitive cell below. A small v is a vacancy.", "notes": ["The quadrupole coupling of Al may be somewhat too small, through its PAW file."], "structure_in_HSE06": {"in_words": "One Al lies on a 4-fold site of Si, with 1 O at 1.74 Å and 3 N at 1.79 to 1.92 Å. One P lies on a 4-fold site of Si, with 1 O at 1.52 Å and 3 N at 1.64 to 1.65 Å. Those two atoms are 3.17 Å apart.", "atoms_as_element_x_y_z_spin": ["Al -1.58 0.06 -0.04 0.00", "P 1.58 -0.06 0.04 0.00", "O 0.11 0.25 0.29 0.01", "N 1.91 -0.21 -1.56 0.00", "N 2.46 1.14 0.75 0.00", "N 1.92 -1.50 0.76 0.00", "N -2.02 -0.18 -1.76 0.00", "N -2.61 1.25 0.83 0.06", "N -2.09 -1.58 0.81 0.77"]}, "spin_on_all_atoms_by_element": {"HSE06": {"Al": 0.0, "N": 0.94, "O": 0.06, "P": 0.0, "Si": 0.0}, "DD-PBE0": {"Al": 0.0, "N": 0.95, "O": 0.06, "P": 0.0, "Si": 0.0}, "r²SCAN": {"Al": -0.01, "N": 0.94, "O": 0.08, "P": 0.0, "Si": -0.01}, "PBEsol": {"Al": 0.0, "N": 0.9, "O": 0.11, "P": 0.0, "Si": 0.0}}, "isotopes": {"²⁷Al": {"I": "5/2", "γ/2π_MHz/T": 11.103, "Q_barn": 0.1466, "natural_abundance_percent": 100.0, "tests_on_radicals": {"with s-like spin": {"all_electron_a_in_HSE06_MHz": 640, "VASP's_error_percent": {"HSE06": -1, "r²SCAN": -5, "PBEsol": 0}}, "with pure p spin": {"all_electron_a_in_HSE06_MHz": -118, "VASP's_error_percent": {"HSE06": 4, "r²SCAN": 11, "PBEsol": -4}}, "VASP's_error_in_b_in_HSE06_percent": 0}}, "³¹P": {"I": "1/2", "γ/2π_MHz/T": 17.251, "natural_abundance_percent": 100.0, "tests_on_radicals": {"with s-like spin": {"all_electron_a_in_HSE06_MHz": 1159, "VASP's_error_percent": {"HSE06": 2, "r²SCAN": -4, "PBEsol": 3}}, "with pure p spin": {"all_electron_a_in_HSE06_MHz": 131, "VASP's_error_percent": {"HSE06": 14, "r²SCAN": -21, "PBEsol": 31}}, "VASP's_error_in_b_in_HSE06_percent": -1}}, "¹⁴N": {"I": "1", "γ/2π_MHz/T": 3.078, "Q_barn": 0.02044, "natural_abundance_percent": 99.632, "tests_on_radicals": {"with s-like spin": {"all_electron_a_in_HSE06_MHz": 127, "VASP's_error_percent": {"HSE06": 2, "r²SCAN": 13, "PBEsol": 5}}, "with pure p spin": {"all_electron_a_in_HSE06_MHz": 26.2, "VASP's_error_percent": {"HSE06": 6, "r²SCAN": 67, "PBEsol": 22}}, "VASP's_error_in_b_in_HSE06_percent": 3}}, "²⁹Si": {"I": "1/2", "γ/2π_MHz/T": -8.465, "natural_abundance_percent": 4.6832, "tests_on_radicals": {"with s-like spin": {"all_electron_a_in_HSE06_MHz": -416, "VASP's_error_percent": {"HSE06": 1, "r²SCAN": -5, "PBEsol": 2}}, "with pure p spin": {"all_electron_a_in_HSE06_MHz": -145, "VASP's_error_percent": {"HSE06": 3, "r²SCAN": -15, "PBEsol": 8}}, "VASP's_error_in_b_in_HSE06_percent": -1}}, "¹⁷O": {"I": "5/2", "γ/2π_MHz/T": -5.774, "Q_barn": -0.0256, "natural_abundance_percent": 0.038, "tests_on_radicals": {"with s-like spin": {"all_electron_a_in_HSE06_MHz": -275, "VASP's_error_percent": {"HSE06": 3, "r²SCAN": 15, "PBEsol": 6}}, "with pure p spin": {"all_electron_a_in_HSE06_MHz": -58.8, "VASP's_error_percent": {"HSE06": 5, "r²SCAN": 69, "PBEsol": 19}}, "VASP's_error_in_b_in_HSE06_percent": 2}}}, "about_the_shells": "No symmetry was imposed on the runs. The approximate point group has those of the crystal's operations that keep the nearby atoms within 0.07 Å (0.2 Å in a flexible network, if its bonds match), and the main spins and their couplings within 15%, in HSE06 or on a mesh if one was run. Spins and tensors are averaged over it, since the supercell and its k-point often have less symmetry than the defect. Where they split like nuclei by more than that, the group found is too low. A shell is the nuclei of one element that lie about as far from the defect's middle and whose principal values match within about 5% of the largest, by symmetry or by chance. Its values are their mean, and its place, neighbours and axis are those of one of them. Only the defect's own atoms, those with the most spin and the most strongly coupled are given, and none that lies nearly as close to the defect's image in the next cell. The values are for one frozen structure, whose spin can be gathered on fewer atoms than ESR finds. A real centre that hops or tunnels between like distortions shows their average, and one on another of the host's sites may differ.", "approximate_point_group": "C1", "shells": [{"nucleus": "²⁷Al", "count": 1, "role": "the defect's own", "place_Å": "-1.58 0.06 -0.04", "from_the_nearest_atom_with_the_most_spin_Å": 1.92, "neighbours": "1 O at 1.74 Å and 3 N at 1.79 to 1.92 Å", "spin_on_each_atom": {"HSE06": -0.004, "DD-PBE0": -0.004, "r²SCAN": -0.005, "PBEsol": -0.001}, "spin_in_its_sphere_in_HSE06": {"s": -0.003, "p": -0.006, "d": 0.001}, "isotropic_a_MHz": {"HSE06": -22.8, "DD-PBE0": -23.5, "r²SCAN": -21.5, "PBEsol": -15.3}, "axial_b_MHz": {"HSE06": 0.68, "DD-PBE0": 0.7, "r²SCAN": 0.45, "PBEsol": 0.38}, "principal_values_in_HSE06_MHz": [-23.7, -23.1, -21.4], "axis_of_b_in_HSE06": "0.40 0.86 -0.30", "quadrupole_coupling_eQVzz/h_MHz": {"HSE06": 10.8, "DD-PBE0": 11.1, "r²SCAN": 9.63, "PBEsol": 8.66}, "η_in_HSE06": 0.89}, {"nucleus": "³¹P", "count": 1, "role": "the defect's own", "place_Å": "1.58 -0.06 0.04", "from_the_nearest_atom_with_the_most_spin_Å": 4.05, "neighbours": "1 O at 1.52 Å and 3 N at 1.64 to 1.65 Å", "spin_on_each_atom": {"HSE06": 0.0, "DD-PBE0": 0.0, "r²SCAN": 0.0, "PBEsol": 0.0}, "isotropic_a_MHz": {"HSE06": -1.03, "DD-PBE0": -0.94, "r²SCAN": -1.31, "PBEsol": -0.96}, "axial_b_MHz": {"HSE06": 0.4, "DD-PBE0": 0.41, "r²SCAN": 0.34, "PBEsol": 0.24}, "principal_values_in_HSE06_MHz": [-1.46, -1.39, -0.23], "axis_of_b_in_HSE06": "0.88 0.43 -0.22"}, {"nucleus": "¹⁴N", "count": 1, "role": "the one with the most spin in HSE06", "place_Å": "-2.09 -1.58 0.81", "neighbours": "2 Si at 1.76 to 1.77 Å and 1 Al at 1.92 Å", "spin_on_each_atom": {"HSE06": 0.768, "DD-PBE0": 0.813, "r²SCAN": 0.644, "PBEsol": 0.448}, "spin_in_its_sphere_in_HSE06": {"s": 0.018, "p": 0.494}, "isotropic_a_MHz": {"HSE06": 24.5, "DD-PBE0": 26.6, "r²SCAN": 38.7, "PBEsol": 10.2}, "core's_part_of_a_in_HSE06_MHz": -36.0, "axial_b_MHz": {"HSE06": 36.4, "DD-PBE0": 38.2, "r²SCAN": 31.2, "PBEsol": 20.8}, "principal_values_in_HSE06_MHz": [97.2, -11.9, -11.8], "axis_of_b_in_HSE06": "0.84 -0.51 -0.21", "quadrupole_coupling_eQVzz/h_MHz": {"HSE06": 4.51, "DD-PBE0": 4.86, "r²SCAN": 3.53, "PBEsol": 1.78}, "η_in_HSE06": 0.36}, {"nucleus": "²⁹Si", "count": 1, "place_Å": "-3.00 -2.85 -0.01", "from_the_nearest_atom_with_the_most_spin_Å": 1.77, "neighbours": "1 O at 1.61 Å and 3 N at 1.70 to 1.77 Å", "spin_on_each_atom": {"HSE06": -0.006, "DD-PBE0": -0.006, "r²SCAN": -0.009, "PBEsol": -0.004}, "spin_in_its_sphere_in_HSE06": {"s": -0.003, "p": -0.009, "d": 0.001}, "isotropic_a_MHz": {"HSE06": 25.8, "DD-PBE0": 27.0, "r²SCAN": 24.4, "PBEsol": 17.0}, "axial_b_MHz": {"HSE06": -0.21, "DD-PBE0": -0.22, "r²SCAN": -0.31, "PBEsol": -0.11}, "principal_values_in_HSE06_MHz": [26.1, 25.9, 25.4], "axis_of_b_in_HSE06": "-0.26 -0.15 0.95"}, {"nucleus": "²⁹Si", "count": 1, "place_Å": "-1.70 -1.70 2.52", "from_the_nearest_atom_with_the_most_spin_Å": 1.76, "neighbours": "1 O at 1.62 Å and 3 N at 1.70 to 1.76 Å", "spin_on_each_atom": {"HSE06": -0.002, "DD-PBE0": -0.001, "r²SCAN": -0.004, "PBEsol": 0.001}, "spin_in_its_sphere_in_HSE06": {"s": -0.003, "p": -0.008, "d": 0.003}, "isotropic_a_MHz": {"HSE06": 25.2, "DD-PBE0": 26.8, "r²SCAN": 23.1, "PBEsol": 16.0}, "axial_b_MHz": {"HSE06": 0.19, "DD-PBE0": 0.19, "r²SCAN": 0.18, "PBEsol": 0.13}, "principal_values_in_HSE06_MHz": [25.6, 25.1, 25.0], "axis_of_b_in_HSE06": "0.76 -0.15 -0.64"}, {"nucleus": "¹⁷O", "count": 1, "place_Å": "-4.53 -2.46 0.28", "from_the_nearest_atom_with_the_most_spin_Å": 2.65, "neighbours": "2 Si at 1.61 to 1.64 Å", "spin_on_each_atom": {"HSE06": 0.024, "DD-PBE0": 0.023, "r²SCAN": 0.027, "PBEsol": 0.027}, "spin_in_its_sphere_in_HSE06": {"s": 0.001, "p": 0.022}, "isotropic_a_MHz": {"HSE06": -10.7, "DD-PBE0": -11.9, "r²SCAN": -9.82, "PBEsol": -5.25}, "core's_part_of_a_in_HSE06_MHz": 3.56, "axial_b_MHz": {"HSE06": -4.71, "DD-PBE0": -4.41, "r²SCAN": -5.24, "PBEsol": -4.81}, "principal_values_in_HSE06_MHz": [-20.1, -6.02, -5.98], "axis_of_b_in_HSE06": "0.51 0.76 0.41", "quadrupole_coupling_eQVzz/h_MHz": {"HSE06": -5.12, "DD-PBE0": -5.21, "r²SCAN": -4.74, "PBEsol": -4.58}, "η_in_HSE06": 0.24}, {"nucleus": "¹⁷O", "count": 1, "place_Å": "-0.11 -2.02 2.56", "from_the_nearest_atom_with_the_most_spin_Å": 2.68, "neighbours": "2 Si at 1.62 Å", "spin_on_each_atom": {"HSE06": 0.027, "DD-PBE0": 0.026, "r²SCAN": 0.029, "PBEsol": 0.025}, "spin_in_its_sphere_in_HSE06": {"s": 0.001, "p": 0.025}, "isotropic_a_MHz": {"HSE06": -5.03, "DD-PBE0": -5.87, "r²SCAN": -5.17, "PBEsol": -2.14}, "core's_part_of_a_in_HSE06_MHz": 4.12, "axial_b_MHz": {"HSE06": -5.27, "DD-PBE0": -5.05, "r²SCAN": -5.4, "PBEsol": -4.34}, "principal_values_in_HSE06_MHz": [-15.6, 0.28, 0.19], "axis_of_b_in_HSE06": "0.41 -0.11 0.91", "quadrupole_coupling_eQVzz/h_MHz": {"HSE06": -5.41, "DD-PBE0": -5.47, "r²SCAN": -5.12, "PBEsol": -5.07}, "η_in_HSE06": 0.19}, {"nucleus": "¹⁴N", "count": 1, "place_Å": "-2.61 1.25 0.83", "from_the_nearest_atom_with_the_most_spin_Å": 2.88, "neighbours": "2 Si at 1.69 to 1.71 Å and 1 Al at 1.80 Å", "spin_on_each_atom": {"HSE06": 0.064, "DD-PBE0": 0.049, "r²SCAN": 0.094, "PBEsol": 0.103}, "spin_in_its_sphere_in_HSE06": {"s": 0.003, "p": 0.046}, "isotropic_a_MHz": {"HSE06": 5.82, "DD-PBE0": 5.59, "r²SCAN": 8.32, "PBEsol": 5.33}, "core's_part_of_a_in_HSE06_MHz": -3.31, "axial_b_MHz": {"HSE06": 3.45, "DD-PBE0": 2.73, "r²SCAN": 4.86, "PBEsol": 4.94}, "principal_values_in_HSE06_MHz": [12.7, 2.44, 2.29], "axis_of_b_in_HSE06": "0.48 0.83 0.27", "quadrupole_coupling_eQVzz/h_MHz": {"HSE06": -1.26, "DD-PBE0": -1.37, "r²SCAN": -0.94, "PBEsol": -0.82}, "η_in_HSE06": 0.76}], "agreement_between_methods": {"about": "Each is against HSE06. The overlap is 1 − Σ|s − s′|/Σ(|s| + |s′|) over all atoms, and is 1 where their spins are the same. The counts and the mean are over the shells above that have a principal value of 5 MHz or more in HSE06, and the mean is of the changes' sizes, in the principal value whose axis lies nearest to that of HSE06's largest.", "DD-PBE0": {"overlap_of_the_atoms'_spins": 0.95, "shells_with_the_same_sign_of_a": "7 of 7", "same_strongest_shell": true, "mean_change_in_the_largest_principal_value_percent": 6}, "r²SCAN": {"overlap_of_the_atoms'_spins": 0.87, "shells_with_the_same_sign_of_a": "7 of 7", "same_strongest_shell": true, "mean_change_in_the_largest_principal_value_percent": 10}, "PBEsol": {"overlap_of_the_atoms'_spins": 0.68, "shells_with_the_same_sign_of_a": "7 of 7", "same_strongest_shell": true, "mean_change_in_the_largest_principal_value_percent": 33}}, "host_crystal": {"space_group": "Cmc2_1", "primitive_cell_Å": ["0.0000 0.0000 4.8559", "4.4423 2.7505 0.0000", "-4.4423 2.7505 0.0000"], "supercell_matrix": [[-2, 2, 1], [-2, -2, -1], [0, -2, 1]], "nearest_image_Å": 13.5}, "run_times": ["a rough start in PBEsol or PBEsol+U, an HSE06 relaxation, and the couplings in HSE06 and then in the three other methods, in VASP (160 atoms): 8,366 s on 16 vCPUs (AMD EPYC)."]}